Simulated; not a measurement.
{"formula": "CuCl", "space_group": "F-43m", "property": "the bulk modulus, at the volume where the RPA's energy is least", "method": {"name": "the RPA on the bulk modulus, starting from the crystal as relaxed in r²SCAN", "program": "VASP 6.6.1; our DFT code", "by_quantity": ["bulk modulus: RPA"], "in_general": "Exact exchange plus correlation in the random-phase approximation (RPA), on r²SCAN's orbitals, at five volumes, without vibrations. The ground state's own method gives the curve's shape. Against measurements listed by Goldzak et al. (2022) and Levämäki et al. (2014), it missed on average by 2% for seven simple insulators, 4% for ten nonmagnetic transition metals and 7% for five soft metals. r²SCAN missed by 3, 8 and 6%. VASP gives the exchange and correlation energies, or our DFT code for a soft metal, and in a check the other repeats them. Our own scripts choose the cells, combine and extrapolate the runs, and fit the curve.", "caveats": ["The error is judged from the energies' scatter and their changes with the settings, and from the error of the volume, on which a modulus depends steeply. It leaves out the RPA's own error."]}, "notes": ["VASP calculated the energy by the RPA, with exact exchange, on r²SCAN's orbitals, at 15.73, 17.39, 19.22, 21.24 and 23.47 Å³ per atom.", "The error is judged from the energies' scatter and their changes with the settings, and from the error of the volume, on which a modulus depends steeply. It leaves out the RPA's own error. The calculations went as far as 125 k-points."], "values": {"bulk_modulus_by_the_RPA_in_GPa": 55}, "structure": {"cell": {"a": 5.357}, "sites": [["Cu", "4a", 0, 0, 0], ["Cl", "4c", 0.25, 0.25, 0.25]], "relaxed_in": "r²SCAN", "starting_structure": "a measured one from the Crystallography Open Database"}, "notes_on_the_results": {"notes": ["Bulk modulus by the RPA: 55 ± 6 GPa, at zero pressure and without vibrations. That is at 19.73 Å³ per atom, where its energy is least.", "From the same cells r²SCAN gives 57 GPa, at its own 19.22 Å³ per atom, and 50 at the RPA's volume. The two methods' own moduli differ by no more than the error, so this doesn't settle which is the larger.", "At those volumes the RPA's energy lies 215, 57, 0, 10 and 82 meV per atom above the lowest of them, and r²SCAN's figures are 168, 38, 0, 31 and 111.", "r²SCAN's curve is scaled and tilted to fit the RPA's energies, which scatter about it by 2.2 meV per atom. The symmetry is kept, so nothing here tests whether the crystal is stable."], "on_the_method": {"uncertainty_of_the_calculation": {"bulk modulus": "5.4 GPa"}}}, "run_times": {"this_calculation": ["Our DFT code, r²SCAN relaxation in a fixed cell, 5 runs (2 atoms, 1,024 k-points, 1 step): 2 to 7 s each on 4 vCPUs (Intel Xeon), summing to 18 s."]}}